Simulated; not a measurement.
{"formula": "Rb3BaPu2O9", "space_group": "Cm", "property": "Bader charges", "method": {"name": "r²SCAN+U (U = 1 eV on Pu), with Bader's analysis of the density", "program": "our DFT code", "known_error": "In our tests on over 100 crystals, our DFT code's and VASP's mean charges of an element differed by 0.01 e in the median, and by about 0.3 e at most, in perchlorates, where our DFT code's match a calculation with all the electrons."}, "notes": ["Sites are numbered by element in the order of the structure's list, and are given only where an element's atoms differ by 0.05 e or more.", "A Bader charge is not an oxidation state: in a salt it's usually smaller, and in an alloy it also counts how the atoms share the space.", "Our own script averages the atoms' charges, and gives any maximum of the density on a bond between two like atoms of a non-metal or metalloid to those atoms.", "The values leave out spin–orbit coupling.", "The remaining notes are on the crystal's structure and ground state.", "With spin–orbit coupling a gap in r²SCAN+U is usually too narrow, so it needn't be nearer the real one than the gap without.", "r²SCAN+U can choose the wrong magnetic order, or give one to a crystal that really has none.", "With a U, an order of the f orbitals can distort a crystal far more than it really does."], "caution": "The crystal's structure or ground state is in some doubt; see the notes after the results.", "structure": {"cell": {"a": 10.928, "b": 6.236, "c": 7.819, "beta": 90}, "sites": [["Rb", "2a", 0, 0, 0], ["Rb", "2a", 0.3315, 0, 0.3371], ["Rb", "2a", 0.6647, 0, 0.6695], ["Ba", "2a", 0.9993, 0, 0.5031], ["Pu", "2a", 0.3294, 0, 0.8495], ["Pu", "2a", 0.6665, 0, 0.1515], ["O", "2a", 0.1781, 0, 0.7079], ["O", "2a", 0.5218, 0, 0.0007], ["O", "2a", 0.8057, 0, 0.2994], ["O", "4b", 0.0899, 0.2792, 0.2942], ["O", "4b", 0.2532, 0.2484, 0.007], ["O", "4b", 0.4032, 0.2183, 0.7032]], "relaxed_in": "r²SCAN+U (U = 1 eV on Pu)", "starting_structure": "a calculated one from the Alexandria database"}, "values": {"mean_charges_e": {"Rb": 0.87, "Ba": 1.61, "Pu": 2.69, "O": -1.07}, "charges_of_unlike_sites_e": {"Pu1": 2.65, "Pu2": 2.74, "O1": -1.14, "O2": -1.04, "O3": -1.01, "O4": -1.05, "O5": -1.08, "O6": -1.08}, "mean_basin_volumes_Å3": {"Rb": 24.6, "Ba": 23.4, "Pu": 13.8, "O": 15.7}}, "ground_state": {"method": "r²SCAN+U", "program": "our DFT code", "energy_above_hull_meV_per_atom": 71, "magnetic_order": "ferrimagnetic"}, "notes_on_the_results": {"notes": ["The remaining notes are on the crystal's structure and ground state.", "The crystal's relaxation began in space group P-3m1 with 15 atoms in the primitive cell, and didn't keep that symmetry.", "The ground state's moments on plutonium are the spins alone, without the orbital moments that spin–orbit coupling brings. The real moments on plutonium, and their order, may be quite different, or they may vanish."]}, "run_times": {"this_property": ["Our DFT code, r²SCAN+U single point with Bader charges (15 atoms, 144 k-points, spin-polarised): 1.8 min on 16 vCPUs (Intel Xeon)."]}}